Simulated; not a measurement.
{"series": "XPS lines: Interstitial F, in a stack of monoclinic HfO₂(010) between TiN(001) electrodes, by its depth", "what_changes": "its depth. The atom with the hole differs too, as each member says", "about": "These values are gathered from the members' own records, and the series may have further members that aren't given here. A pair of members is compared in the methods that have both. The methods disagree on it if two put it in opposite orders, each by more than any stated margin, and it's otherwise too close to tell if one is within that margin. Signs are counted likewise. A percentage is null where the mean size is within the margin. Agreement between methods doesn't show that they're right.", "quantities": [{"quantity": "the added atom's F 1s binding energy from the Fermi level, in eV", "methods_and_checks": ["XPS binding energies by ΔSCF in VASP 6.6.1, with plane waves to 420 eV and PAW potentials, in the meta-GGA r²SCAN, the meta-GGA LAK and the GGA PBEsol, each self-consistent. A binding energy is the total energy with one core electron taken from one atom, less the ground state's, with the atoms held. The valence electrons relax about the hole. The hole is spherical and has no spin, and the other core electrons are frozen, so there are no multiplets, spin–orbit splittings, satellites or widths. The structures were relaxed beforehand in our DFT code's r²SCAN. The runs have the one k-point (¼, ¼, 0), 0.2 eV of Gaussian smearing and no spin. The electron goes to the Fermi level, so the cell stays neutral. The hole's periodic images are removed by this study's own model of a Gaussian charge between grounded plates, with the oxide's calculated optical permittivity. The metal's electrons screen the hole, partly on its own atom, whose gain is counted in the bands within about 1 eV of the Fermi level. Holes are made only in the metal and within about 5.5 Å of it, since in so small a cell a further one and its images can pull the oxide's conduction band down to the Fermi level. The defect has the lowest form that a search found near its site, from starts that were built by rule or proposed by learned potentials. It's named as it was built, and its bonds show what it became. Only a few of the added and near atoms have a hole. Most near ones were picked for a bond to an added atom or for the largest change of their potential in our DFT code, so they aren't typical. The Fermi level sets its charge. Its own images are removed by that model too, with the static permittivity and a charge that is fitted to the far atoms' levels. Each binding energy is calculated as a difference from the same line in a gas, and put on an absolute scale by the measured F 1s at 694.23 eV in HF (as given in Huang, J. Chem. Theory Comput., 20, 7990, 2024). A shift uses no measured value. Against measurements, this study's HSE06 values (r²SCAN's at metals) were off on average by 0.32 eV (28.4%) in 55 shifts of atoms at interfaces or defects (with the right sign in 50 of the 51 of 0.3 eV or more), 0.33 eV (12.1%) in 16 shifts between layers (with the right sign in 16 of the 16 of 0.3 eV or more) and 0.42 eV (42% of a typical shift of 1 eV) in 38 lines counted from another element's or from a metal's Fermi level. Our marks are 25% with nine right signs in ten for each of the first two groups, and 0.5 eV for the third. By those, the first misses. Without GeO₂'s values, whose miss led us to change Ge's PAW file, the first group was 0.29 eV (26.6%) off, and the first misses. 49 more measured values have no calculated one. A measured peak's assignment to a bonding is itself often inferred, and some were measured on another shell, as Ga's and Ge's 3d. As a test of the frozen core, HSE06's shifts between gas molecules were set against all-electron ΔSCF in PySCF: F 1s was, on average over 9 shifts, 0.05 eV (3%) off, mostly too large. Each value is one atom's, in one small model, and atoms of one bonding differ by a few tenths of an eV in a glass. The core is frozen but for the hole."], "members": [{"member": "interstitial F, 2.3 Å into the electrode from the electrode's outer plane at interface 1: F289, added, with bonds to five Ti", "note": "With the defect, N81 lies 2.2 Å from its own site in the clean stack; the added F289 has taken the site of N81; 8 bonds beyond the defect's own atoms have formed or broken, so the changes include a rearrangement of the stack.", "r²SCAN": 686.58, "LAK": 686.78, "PBEsol": 686.3}, {"member": "interstitial F, 2.0 Å into the monoclinic HfO₂(010) from the electrode's outer plane at interface 1: F289, added, with bonds to two Hf and one Ti", "note": "With the defect, Hf131 lies 2.0 Å from its own site in the clean stack; the added F289 has taken the site of O139, which has moved by 2.3 Å; 14 bonds beyond the defect's own atoms have formed or broken, so the changes include a rearrangement of the stack.", "r²SCAN": 687.06, "LAK": 687.24, "PBEsol": 686.81}], "agreement": {"margin": 0.1, "all methods": {"on_each_member's_sign": {"agree": 2, "disagree": 0}, "on_each_pair's_order": {"agree": 1, "disagree": 0}}, "LAK against r²SCAN": {"on_each_member's_sign": {"agree": 2, "disagree": 0}, "on_each_pair's_order": {"agree": 1, "disagree": 0}, "mean_difference": 0.19, "mean_absolute_difference_as_percent_of_the_mean_size": 0.0, "mean_absolute_difference_in_changes_between_members_as_percent_of_their_mean_size": 4.2}, "PBEsol against r²SCAN": {"on_each_member's_sign": {"agree": 2, "disagree": 0}, "on_each_pair's_order": {"agree": 1, "disagree": 0}, "mean_difference": -0.265, "mean_absolute_difference_as_percent_of_the_mean_size": 0.0, "mean_absolute_difference_in_changes_between_members_as_percent_of_their_mean_size": 6.3}}}, {"quantity": "the change that the defect makes in an atom's Ti 2p binding energy, in eV", "methods_and_checks": ["XPS binding energies by ΔSCF in VASP 6.6.1, with plane waves to 420 eV and PAW potentials, in the meta-GGA r²SCAN, the meta-GGA LAK and the GGA PBEsol, each self-consistent. A binding energy is the total energy with one core electron taken from one atom, less the ground state's, with the atoms held. The valence electrons relax about the hole. The hole is spherical and has no spin, and the other core electrons are frozen, so there are no multiplets, spin–orbit splittings, satellites or widths. The structures were relaxed beforehand in our DFT code's r²SCAN. The runs have the one k-point (¼, ¼, 0), 0.2 eV of Gaussian smearing and no spin. The electron goes to the Fermi level, so the cell stays neutral. The hole's periodic images are removed by this study's own model of a Gaussian charge between grounded plates, with the oxide's calculated optical permittivity. The metal's electrons screen the hole, partly on its own atom, whose gain is counted in the bands within about 1 eV of the Fermi level. Holes are made only in the metal and within about 5.5 Å of it, since in so small a cell a further one and its images can pull the oxide's conduction band down to the Fermi level. The defect has the lowest form that a search found near its site, from starts that were built by rule or proposed by learned potentials. It's named as it was built, and its bonds show what it became. Only a few of the added and near atoms have a hole. Most near ones were picked for a bond to an added atom or for the largest change of their potential in our DFT code, so they aren't typical. The Fermi level sets its charge. Its own images are removed by that model too, with the static permittivity and a charge that is fitted to the far atoms' levels. Each binding energy is calculated as a difference from the same line in a gas, and put on an absolute scale by the measured Ti 2p₃/₂ at 465.4 eV in TiCl₄ (as given in Kahk, Faraday Discuss., 236, 364, 2022). A shift uses no measured value. Against measurements, this study's HSE06 values (r²SCAN's at metals) were off on average by 0.32 eV (28.4%) in 55 shifts of atoms at interfaces or defects (with the right sign in 50 of the 51 of 0.3 eV or more), 0.33 eV (12.1%) in 16 shifts between layers (with the right sign in 16 of the 16 of 0.3 eV or more) and 0.42 eV (42% of a typical shift of 1 eV) in 38 lines counted from another element's or from a metal's Fermi level. Our marks are 25% with nine right signs in ten for each of the first two groups, and 0.5 eV for the third. By those, the first misses. Without GeO₂'s values, whose miss led us to change Ge's PAW file, the first group was 0.29 eV (26.6%) off, and the first misses. 49 more measured values have no calculated one. A measured peak's assignment to a bonding is itself often inferred, and some were measured on another shell, as Ga's and Ge's 3d. As a test of the frozen core, HSE06's shifts between gas molecules were set against all-electron ΔSCF in PySCF: Ti 2p was, in one shift, 0.29 eV (7%) too large. Each value is one atom's, in one small model, and atoms of one bonding differ by a few tenths of an eV in a glass. The core is frozen but for the hole."], "members": [{"member": "interstitial F, 2.3 Å into the electrode from the electrode's outer plane at interface 1: Ti86, bonded to the added F, with bonds to five N and one F", "note": "With the defect, N81 lies 2.2 Å from its own site in the clean stack; the added F289 has taken the site of N81; 8 bonds beyond the defect's own atoms have formed or broken, so the changes include a rearrangement of the stack.", "r²SCAN": -0.14, "LAK": -0.15, "PBEsol": -0.16}, {"member": "interstitial F, 2.0 Å into the monoclinic HfO₂(010) from the electrode's outer plane at interface 1: Ti120, bonded to the added F, with bonds to five N and one F", "note": "With the defect, Hf131 lies 2.0 Å from its own site in the clean stack; the added F289 has taken the site of O139, which has moved by 2.3 Å; 14 bonds beyond the defect's own atoms have formed or broken, so the changes include a rearrangement of the stack.", "r²SCAN": -0.07, "LAK": -0.07, "PBEsol": -0.06}], "agreement": {"margin": 0.1, "all methods": {"on_each_member's_sign": {"agree": 1, "disagree": 0, "too_close_to_tell": 1}, "on_each_pair's_order": {"agree": 0, "disagree": 0, "too_close_to_tell": 1}}, "LAK against r²SCAN": {"on_each_member's_sign": {"agree": 1, "disagree": 0, "too_close_to_tell": 1}, "on_each_pair's_order": {"agree": 0, "disagree": 0, "too_close_to_tell": 1}, "mean_difference": -0.005, "mean_absolute_difference_as_percent_of_the_mean_size": 4.8, "mean_absolute_difference_in_changes_between_members_as_percent_of_their_mean_size": null}, "PBEsol against r²SCAN": {"on_each_member's_sign": {"agree": 1, "disagree": 0, "too_close_to_tell": 1}, "on_each_pair's_order": {"agree": 0, "disagree": 0, "too_close_to_tell": 1}, "mean_difference": -0.005, "mean_absolute_difference_as_percent_of_the_mean_size": 14.3, "mean_absolute_difference_in_changes_between_members_as_percent_of_their_mean_size": null}}}]}